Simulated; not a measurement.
{"series": "Capture at the levels of Al_Hf–Zr_Hf in monoclinic HfO₂", "what_changes": "the charge", "about": "These values are gathered from the members' own records, and the series may have further members that aren't given here. A pair of members is compared in the methods that have both. The methods disagree on it if two put it in opposite orders, each by more than any stated margin, and it's otherwise too close to tell if one is within that margin. Signs are counted likewise. A percentage is null where the mean size is within the margin. Agreement between methods doesn't show that they're right.", "quantities": [{"quantity": "the level above the valence band, in eV", "methods_and_checks": ["DFT, in supercells of 120 to 224 sites, with the screened hybrid HSE06, r²SCAN with 1/ε∞ of exact exchange (DD-r²SCAN), the middle-range hybrid HISS and plain r²SCAN. Each has its own band edges and its own curves, along the line between the two charges' minima. A small v is a vacancy. HSE06's levels passed their lab check, missing 55 measured ones, mostly in Si, Ge and GaN, by 0.13 eV on average (10% of the gap), while HISS's and r²SCAN's failed it. HSE06's differences within a host missed by 0.14 eV, nearly their own mean size, its only three in oxides were about 0.4 eV too shallow, and no gate oxide or silicon nitride was checked."], "members": [{"member": "(+1/0)", "note": "Its own record has further notes. It's outside the gap in r²SCAN. The search for starts, in HSE06 or r²SCAN, met a state well under its own lowest Al_Hf–Zr_Hf(+1), at this charge or another, in which the host had rearranged further or another defect had formed. That state wasn't taken as a start. The search for starts, in HSE06 or r²SCAN, met a state well under its own lowest Al_Hf–Zr_Hf(0), at this charge or another, in which the host had rearranged further or another defect had formed. That state wasn't taken as a start.", "HSE06": 0.5, "DD-r²SCAN": 0.98, "HISS": 0.96, "r²SCAN": -0.06}, {"member": "(0/-1)", "note": "Its own record has further notes. The search for starts, in HSE06 or r²SCAN, met a state well under its own lowest Al_Hf–Zr_Hf(0), at this charge or another, in which the host had rearranged further or another defect had formed. That state wasn't taken as a start.", "HSE06": 0.85, "DD-r²SCAN": 1.37, "HISS": 1.43, "r²SCAN": 0.19}], "agreement": {"margin": 0.03, "all methods": {"on_each_pair's_order": {"disagree": 0}}, "DD-r²SCAN against HSE06": {"on_each_member's_sign": {"agree": 2, "disagree": 0}, "on_each_pair's_order": {"disagree": 0}, "mean_difference": 0.5, "mean_absolute_difference_as_percent_of_the_mean_size": 74.1, "mean_absolute_difference_in_changes_between_members_as_percent_of_their_mean_size": 11.4}, "HISS against HSE06": {"on_each_member's_sign": {"agree": 2, "disagree": 0}, "on_each_pair's_order": {"disagree": 0}, "mean_difference": 0.52, "mean_absolute_difference_as_percent_of_the_mean_size": 77.0, "mean_absolute_difference_in_changes_between_members_as_percent_of_their_mean_size": 34.3}, "r²SCAN against HSE06": {"on_each_pair's_order": {"disagree": 0}, "mean_difference": -0.61, "mean_absolute_difference_as_percent_of_the_mean_size": 90.4, "mean_absolute_difference_in_changes_between_members_as_percent_of_their_mean_size": 28.6}}}, {"quantity": "the mean of the two charges' relaxation energies, in eV", "methods_and_checks": ["DFT, in supercells of 120 to 224 sites, with the screened hybrid HSE06, r²SCAN with 1/ε∞ of exact exchange (DD-r²SCAN), the middle-range hybrid HISS and plain r²SCAN. Each has its own band edges and its own curves, along the line between the two charges' minima. A small v is a vacancy. These missed their lab check: 20 in HSE06, mostly in GaN, were too large by 0.17 eV on average (53% of their mean), as an offset and not a factor, though changes within a host were good to 28%."], "members": [{"member": "(+1/0)", "note": "Its own record has further notes. HSE06's, DD-r²SCAN's, HISS's and r²SCAN's rest on an extended curve.", "HSE06": 1.12, "DD-r²SCAN": 1.23, "HISS": 1.35, "r²SCAN": 0.61}, {"member": "(0/-1)", "note": "Its own record has further notes. HSE06's, DD-r²SCAN's and r²SCAN's rest on an extended curve.", "HSE06": 1.25, "DD-r²SCAN": 1.43, "HISS": 1.55}]}, {"quantity": "the classical barrier to capturing a hole, in eV, where the level is in the gap and the curves give one under 2.5", "methods_and_checks": ["DFT, in supercells of 120 to 224 sites, with the screened hybrid HSE06, r²SCAN with 1/ε∞ of exact exchange (DD-r²SCAN), the middle-range hybrid HISS and plain r²SCAN. Each has its own band edges and its own curves, along the line between the two charges' minima. A small v is a vacancy. These missed their lab check: half of 16 in HSE06 were 0.12 to 2.3 eV where the measured activation energy is under 0.09, so a high one doesn't show that the real capture is slow."], "members": [{"member": "(+1/0)", "note": "Its own record has further notes. HSE06's, DD-r²SCAN's and HISS's rest on an extended curve.", "HSE06": 0.08, "DD-r²SCAN": 0.01, "HISS": 0.02}, {"member": "(0/-1)", "note": "Its own record has further notes. HSE06's, DD-r²SCAN's, HISS's and r²SCAN's rest on an extended curve.", "HSE06": 0.02, "DD-r²SCAN": 0.0, "HISS": 0.0}]}]}